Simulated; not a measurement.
{"formula": "Cs4PoSe", "space_group": "P4/mmm", "property": "orbital make-up of the electronic states", "method": {"name": "r²SCAN+rVV10, with Löwdin's projections of the states", "program": "our DFT code", "known_error": "In our tests on 61 crystals, our DFT code and VASP agreed within 0.05 eV on a centre and 1 point on a share nine times in ten, but another choice of orbitals often changes a share by 10 to 60% of itself, and typically moves a centre by 0.1 eV, or by 0.3 for an early metal's d and 0.7 for a metal's p."}, "notes": ["Our DFT code projects the states on free atoms' orbitals, made orthogonal by Löwdin's method, and our own script averages over energy, so counts and shares are approximate.", "A shell's centre is the mean energy of the middle 80% of its filled states, over all its element's atoms, and its marks are the means around their 10% and 90% points. Its count includes its share of the bonds, so a formally empty shell has one too.", "Energies are from the valence-band top, and states are counted down to −17 eV. A shell may have gaps between its marks, so its centre is a mean and needn't be a level. Weight in a distant band can pull a mark far out, and the centre too.", "The shares of the highest filled and the lowest empty state are means over any states that are degenerate with them. Those within 0.3 eV can differ, since a flatter band nearby can outweigh that state.", "The empty d shell of Cs isn't projected on, so the other atoms' shares take in part of that weight.", "These states are calculated without spin–orbit coupling, which would split Cs 5p, Po 6p and Se 4p.", "The remaining notes are on the crystal's structure and ground state.", "Nearly all the compounds of Po from which the hull is built are copies of like elements' compounds, so a missing competing phase is likelier than usual.", "Without spin–orbit coupling, the gap in r²SCAN+rVV10 of a compound of Pb, Bi or Po can be far wider than the real one, as it is in PbTe and Bi₂Te₃.", "With spin–orbit coupling a gap in r²SCAN+rVV10 is usually too narrow, so it needn't be nearer the real one than the gap without."], "caution": "Some of these results are doubtful; see the notes after them.", "values": {"filled_shells": {"Cs 5p": {"electrons_per_atom": 6.0, "centre_eV": -8.63, "lower_mark_eV": -8.9, "upper_mark_eV": -8.4}, "Po 6p": {"electrons_per_atom": 5.3, "centre_eV": -0.28, "lower_mark_eV": -0.6, "upper_mark_eV": -0.1}, "Se 4p": {"electrons_per_atom": 5.4, "centre_eV": -0.37, "lower_mark_eV": -0.6, "upper_mark_eV": -0.1}}, "shares_within_0.3_eV_of_the_valence_band_top_percent": {"Po 6p": 60, "Se 4p": 32, "the rest": 8}, "shares_within_0.3_eV_of_the_conduction_band_bottom_percent": {"Po 6p": 3, "Se 4p": 1, "the rest": 96}, "shares_of_the_highest_filled_state_percent": {"Po 6p": 62, "Se 4p": 34, "the rest": 5}, "shares_of_the_lowest_empty_state_percent": {"the rest": 100}}, "structure": {"cell": {"a": 6.107, "c": 8.79}, "sites": [["Cs", "4i", 0, 0.5, 0.2679], ["Po", "1a", 0, 0, 0], ["Se", "1d", 0.5, 0.5, 0.5]], "relaxed_in": "r²SCAN+rVV10", "starting_structure": "a guess, made by putting other elements into another crystal's structure, with its cell estimated from like compounds, by learned potentials and a fit to DFT's volumes"}, "ground_state": {"method": "r²SCAN+rVV10", "program": "our DFT code", "energy_above_hull_meV_per_atom": 32, "magnetic_order": "none"}, "notes_on_the_results": {"notes": ["The highest energy at which Cs 5p holds most of the states is −8.27 eV, and the next band begins 7.50 eV above that.", "The rest of the states lies in shells that aren't named, such as most elements' outer s, or in no orbital, as between the atoms. At the conduction-band bottom it is so large that the named shells are a poor description. Most metals' empty p shells aren't projected on, so their neighbours' counts and shares take in part of that weight."]}, "run_times": {"this_property": ["Our DFT code, r²SCAN+rVV10 single point with density of states (6 atoms, 48 k-points, 567-point k-mesh for the density of states): 11 s on 16 vCPUs (Intel Xeon)."]}}